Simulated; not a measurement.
{"material": "BiBrTe on GaSe", "family": "stacked monolayers of unlike semiconductors", "design": {"first": "GaSe", "second": "BiBrTe"}, "what": "The band offsets of one monolayer on another. The barrier for an electron is the second sheet's conduction edge less the first's, and for a hole the first's valence edge less the second's. Where a sheet's two faces are of different elements, the one named last faces the other sheet. A polar sheet's free structure may be given either way up. No sheet's stability was tested. Structures are Cartesian, in Å.", "method": "The programs are VASP 6.6.1 (our patched build r9) and our DFT code, both without spin polarisation. Each free sheet is relaxed in r²SCAN+rVV10 in VASP, within its structure type, after a rough relaxation in PBEsol. Its band edges against the vacuum are from HSE06 in VASP, plus a shift by spin–orbit coupling. Its r²SCAN edges, which are given for comparison, are also VASP's, without the coupling. For GaSe, the spin–orbit shift is from r²SCAN in VASP. For BiBrTe, the spin–orbit shift is the difference between HSE06's bands with and without the coupling, in our DFT code. That sheet's bands are then interpolated onto a finer k-mesh, with the help of r²SCAN's bands with the coupling, also from our DFT code. The rise in the vacuum level across BiBrTe is from HSE06 in VASP, plus what the coupling adds to it in our DFT code's HSE06. A slightly strained common cell gives the spacing, the binding and the dipole that joining makes, which is added to the offsets. The stack is relaxed in r²SCAN+rVV10 in VASP, with no dipole correction. Its binding and dipole are from single points in r²SCAN+rVV10 in our DFT code, with a dipole correction and without spin–orbit coupling. The common cell stands for a twisted or incommensurate stack, on which the spacing and binding depend. The sheets' mixing of states and screening of each other are left out, as are excitons, and an alloy is one ordered cell. The check against measurements used only VASP, with spin–orbit shifts from r²SCAN, so the steps in our DFT code are untested against measurement.", "check_against_measurements": {"summary": "No barrier for electrons was scored against a measurement in this family. Five between dichalcogenides of Mo, W or Pt were missed by 0.07 eV on average (Baranowski 2017, Li 2021, Catanzaro 2023, Zhao 2024, Zhang 2025). The one that was found for another sheet, from MoS₂ into BN, is converted from two measurements for holes that disagree (Xing 2020, Huberich 2026), and the calculation is 1.3 eV under their mean. The barrier for holes failed its check, mostly through doubtful measurements that it missed by up to 2.8 eV, as from WSe₂ into SnS₂ (Zribi 2019). It was 0.4 to 0.5 eV too small into BN from three dichalcogenides (Ulstrup 2019, Sushko 2020, Magorrian 2022), and 0.4 too large from MoSe₂ into PbI₂ (Xiao 2020). From WS₂ into GaS it is 0.97 eV, against 0.58 for stoichiometric GaS and 0.92 for a sulphur-poor film (Lu 2021). The least change below is a guess from those misses. No binding energy was checked.", "properties": {"barrier for electrons": {"bar": "unchecked", "least_change_taken_as_resolved": "0.6 eV"}}, "failed": {"barrier for holes": "an error in a change of 1.12 eV, against a bar of 0.35 and 1.07 for predicting no change, mostly through three doubtful measurements among nine"}}, "caution": "Some of these results are doubtful; see the notes after them.", "first": {"name": "GaSe", "formula": "GaSe", "structure_type": "like GaSe, with pairs of bonded cations", "edges_against_the_facing_vacuum_eV": {"r2SCAN": {"valence": -6.069, "conduction": -3.491}, "HSE06": {"valence": -6.356, "conduction": -3.353}, "HSE06_with_spin_orbit_shift": {"valence": -6.333, "conduction": -3.35}}, "edges_in_this_cell's_zone": ["0.28 Å⁻¹ from Γ", "Γ"], "gap_eV": 2.983, "least_direct_gap_eV": 3.05, "vacuum_rise_from_far_to_facing_side_eV": 0.0, "before_relaxing": {"symbols": ["Se", "Ga", "Ga", "Se"], "cell": [[3.7268, 0.0, 0.0], [-1.8634, 3.227503, 0.0], [0.0, 0.0, 18.655148]], "positions": [[0.0, 2.151669, 7.0], [0.0, 0.0, 8.107574], [0.0, 0.0, 10.547574], [0.0, 2.151669, 11.655148]]}, "relaxed": {"symbols": ["Se", "Ga", "Ga", "Se"], "cell": [[3.751026, 0.0, 0.0], [-1.875513, 3.248484, 0.0], [0.0, 0.0, 18.760122]], "positions": [[-0.0, 2.165656, 7.0], [-0.0, 0.0, 8.164081], [-0.0, 0.0, 10.596041], [-0.0, 2.165656, 11.760122]]}}, "second": {"name": "BiBrTe", "formula": "BiTeBr", "structure_type": "octahedra, like CdI₂", "edges_against_the_facing_vacuum_eV": {"r2SCAN": {"valence": -5.971, "conduction": -3.974}, "HSE06": {"valence": -6.179, "conduction": -3.907}, "HSE06_with_spin_orbit_shift": {"valence": -5.849, "conduction": -4.624}}, "edges_in_this_cell's_zone": ["0.24 Å⁻¹ from Γ", "Γ"], "gap_eV": 1.226, "least_direct_gap_eV": 1.325, "vacuum_rise_from_far_to_facing_side_eV": -1.069, "before_relaxing": {"symbols": ["Br", "Bi", "Te"], "cell": [[4.0326, 0.0, 0.0], [-2.0163, 3.492334, 0.0], [0.0, 0.0, 17.483081]], "positions": [[0.0, 2.328223, 7.0], [0.0, 0.0, 8.591157], [2.0163, 1.164111, 10.483081]]}, "relaxed": {"symbols": ["Br", "Bi", "Te"], "cell": [[4.280194, 0.0, 0.0], [-2.140097, 3.706757, 0.0], [0.0, 0.0, 17.579722]], "positions": [[-0.0, 2.471171, 7.0], [-0.0, 0.0, 8.828595], [2.140097, 1.235586, 10.579722]]}}, "alignment": "type I, with both carriers lowest in BiBrTe", "barriers_from_first_into_second_eV": {"electron": -1.251, "hole": -0.507}, "stack": {"principal_strains": [[-0.0059, -0.0059], [0.006, 0.006]], "spacing_A": 3.612, "rigid_binding_meV_per_A2": 11.44, "rise_of_second_sheet_by_the_dipole_eV": 0.023, "before_relaxing": {"symbols": ["Se", "Ga", "Ga", "Se", "Se", "Ga", "Ga", "Se", "Se", "Ga", "Ga", "Se", "Se", "Ga", "Ga", "Se", "Br", "Bi", "Te", "Br", "Bi", "Te", "Br", "Bi", "Te"], "cell": [[7.457914, 0.0, 0.0], [-3.728957, 6.458743, 0.0], [0.0, 0.0, 25.768844]], "positions": [[-0.0, 2.152914, 7.0], [0.0, 0.0, 8.164081], [0.0, 0.0, 10.596041], [-0.0, 2.152914, 11.760122], [-1.864479, 5.382286, 7.0], [-1.864479, 3.229372, 8.164081], [-1.864479, 3.229372, 10.596041], [-1.864479, 5.382286, 11.760122], [3.728957, 2.152914, 7.0], [3.728957, 0.0, 8.164081], [3.728957, 0.0, 10.596041], [3.728957, 2.152914, 11.760122], [1.864478, 5.382286, 7.0], [1.864478, 3.229372, 8.164081], [1.864478, 3.229372, 10.596041], [1.864478, 5.382286, 11.760122], [1.552985, 2.322915, 18.768844], [0.31, 4.475829, 16.940249], [-0.932986, 2.322914, 15.189122], [5.281943, 0.17, 18.768844], [4.038957, 2.322914, 16.940249], [2.795972, 0.17, 15.189122], [-2.175972, 4.475829, 18.768844], [0.31, 0.17, 16.940249], [2.795971, 4.475829, 15.189122]]}, "relaxed": {"symbols": ["Se", "Ga", "Ga", "Se", "Se", "Ga", "Ga", "Se", "Se", "Ga", "Ga", "Se", "Se", "Ga", "Ga", "Se", "Br", "Bi", "Te", "Br", "Bi", "Te", "Br", "Bi", "Te"], "cell": [[7.457914, 0.0, 0.0], [-3.728957, 6.458743, 0.0], [0.0, 0.0, 25.947355]], "positions": [[0.000669, 2.153, 7.001369], [-6e-06, -0.000769, 8.168843], [0.000652, -0.002051, 10.598491], [0.008631, 2.151741, 11.765758], [-1.864388, 5.381613, 7.000319], [5.593367, 3.228705, 8.169249], [5.591261, 3.2292, 10.600175], [-1.867459, 5.376991, 11.77913], [3.729175, 2.152839, 7.0], [3.727554, 0.000687, 8.169422], [3.727145, 0.001716, 10.600854], [3.730353, 2.153787, 11.785433], [1.863546, 5.382979, 7.000509], [1.86601, 3.23028, 8.168998], [1.868006, 3.229865, 10.599011], [1.858398, 5.388128, 11.774082], [1.547961, 2.322955, 18.947355], [0.309324, 4.476197, 17.130302], [-0.94407, 2.324096, 15.393552], [5.284633, 0.165797, 18.946177], [4.039121, 2.323518, 17.129473], [2.800001, 0.174946, 15.383634], [-2.173903, 4.479737, 18.94693], [0.310301, 0.169198, 17.130263], [2.802241, 4.469364, 15.386513]]}}, "notes_on_the_results": {"warnings": ["One barrier is too near zero for this method to settle the type of alignment."]}, "run_times": ["HSE06 bands of a free sheet in our DFT code, on 12×12 k-points (3 atoms): 24 s on 16 vCPUs (Intel Xeon).", "HSE06 bands of a free sheet with spin–orbit coupling in our DFT code, on 12×12 k-points (3 atoms): 322 s on 16 vCPUs (AMD EPYC).", "r²SCAN bands of a free sheet with spin–orbit coupling in our DFT code, on 24×24 k-points (3 atoms): 55 s on 16 vCPUs (Intel Xeon).", "single point in r²SCAN+rVV10, in our DFT code, 3 runs (9 to 25 atoms): 12 to 33 s each on 8 vCPUs (AMD EPYC, Intel Xeon)."]}